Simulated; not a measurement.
{"formula": "Ba2SiSe2S2", "space_group": "P2_1/m", "property": "effective masses", "method": {"name": "r²SCAN+rVV10 without spin–orbit coupling or phonons, as the bare bands' conductivity masses, averaged over each edge's carriers at 300 K", "program": "The DFT code and BoltzTraP2 26.3.1", "known_error": "In our tests against HSE06 with spin–orbit coupling, r²SCAN's mean masses were 8% off for the electrons of 12 semiconductors and 13% off for the holes of nine, which were mostly too light."}, "notes": ["A carrier's mass is the harmonic mean over directions.", "The distance to the next band is the least at one k-point, among the states within 0.1 eV of the edge.", "Coordinates of k are in the reciprocal axes of the conventional cell.", "The remaining notes are on the crystal's structure and ground state.", "The gap in r²SCAN+rVV10 is typically 20 to 30% too narrow, by our tests."], "caution": "Some of these results are doubtful; see the notes after them.", "structure": {"cell": {"a": 6.851, "b": 6.801, "c": 9.001, "beta": 108.96}, "sites": [["Ba", "2e", 0.208, 0.25, 0.0418], ["Ba", "2e", 0.2745, 0.25, 0.5724], ["Si", "2e", 0.8013, 0.25, 0.2127], ["Se", "2e", 0.5938, 0.25, 0.3654], ["Se", "2e", 0.6426, 0.25, 0.9467], ["S", "4f", 0.0025, 0.502, 0.7304]], "relaxed_in": "r²SCAN+rVV10", "starting_structure": "a calculated one from the Open Quantum Materials Database"}, "values": {"electron_mass_mₑ": 1.0, "electron_masses_by_direction_mₑ": {"at 8° from the normal to the ab plane": 0.51, "at 8° from a": 1.4, "along b": 2.9}, "electron_density_of_states_mass_mₑ": 2.3, "effective_density_of_conduction_states_at_300_K_per_cm3": 8.6e+19, "conduction_bottom_at": "near k = (0.5, 0.37, 0)", "distance_to_the_next_conduction_band_eV": 0.0, "hole_mass_mₑ": 1.5, "hole_masses_by_direction_mₑ": {"along b": 0.65, "at 2° from [101]": 2.4, "at 18° from [10−1]": 15}, "hole_density_of_states_mass_mₑ": 2.4, "effective_density_of_valence_states_at_300_K_per_cm3": 9.5e+19, "valence_top_at": "Γ", "distance_to_the_next_valence_band_eV": 0.16}, "ground_state": {"method": "r²SCAN+rVV10", "program": "dft", "energy_above_hull_meV_per_atom": 0, "magnetic_order": "none"}, "notes_on_the_results": {"notes": ["HSE06 puts the conduction bottom at zone-boundary point k = (0.5, 0, 0), so the electrons' masses may differ from these."]}, "run_times": {"this_property": ["r²SCAN+rVV10 single point with band energies, 6 runs (14 atoms, 24 k-points): from 9 s (bands at 49 k-points) to 28 s (bands at 320 k-points) on 16 vCPUs (AMD EPYC), summing to 2.1 min.", "r²SCAN+rVV10 single point with band energies (14 atoms, 24 k-points, bands at 1 k-point): 12 s on 4 vCPUs (AMD EPYC).", "BoltzTraP2, band interpolation and Boltzmann transport (14 atoms, 8 bands, 590 irreducible k-points): 28 s on 4 vCPUs (AMD EPYC).", "Together these used 36 vCPU-minutes."]}}